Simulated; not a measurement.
{"formula": "Ba3SrPt2O9", "space_group": "P-3m1", "property": "electric field gradients and quadrupole couplings", "method": {"name": "r²SCAN", "program": "dft", "known_error": "In our tests on 74 crystals, none a known magnet or with a U, 83 quadrupole couplings lay typically 10% from the measured ones, but small ones can be far off, and in four salts with nearly degenerate d orbitals Fe's Mössbauer splittings were mostly 1.6 to 3 times too large."}, "notes": ["The gradients are for atoms at rest. Vzz is the tensor's principal value of largest size. A coupling is the size of eQVzz/h, for the isotope's tabulated quadrupole moment Q (Stone, IAEA, INDC(NDS)-0833, 2021). A site's number counts its element's sites in the structure's order.", "Spin–orbit coupling is left out, which can move the gradients at and beside Pt. In our tests it moved some heavy elements' by next to nothing, and Bi's in Bi₂Se₃ by over half.", "The gradients are those of the magnetic state, whose order, uneven filling of the orbitals or slight distortion can give a site a gradient or an asymmetry that the structure's symmetry forbids. Where it makes a site's atoms differ, the largest is given. An NQR line leaves out the hyperfine field of that order, which would split it.", "The remaining notes are on the crystal's structure and ground state.", "Without a U, r²SCAN can turn an insulating oxide or halide with moments into a metal.", "r²SCAN can give a metal moments that are too large, or that the real one lacks, and can choose the wrong order."], "caution": "Some of these results are doubtful; see the notes after them.", "structure": {"cell": {"a": 5.906, "c": 7.372}, "sites": [["Ba", "1a", 0, 0, 0], ["Ba", "2d", "1/3", "2/3", 0.3194], ["Sr", "1b", 0, 0, 0.5], ["Pt", "2d", "1/3", "2/3", 0.845], ["O", "3e", 0.5, 0, 0], ["O", "6i", 0.1809, 0.8191, 0.6933]], "relaxed_in": "r²SCAN", "starting_structure": "a calculated one from the Alexandria database"}, "values": {"sites": {"Ba1": {"Vzz_1e21_V_per_m2": -0.26, "asymmetry": 0.0, "isotope": "137Ba", "quadrupole_coupling_size_MHz": 1.5, "highest_NQR_line_MHz": 0.752}, "Ba2": {"Vzz_1e21_V_per_m2": 1.86, "asymmetry": 0.0, "isotope": "137Ba", "quadrupole_coupling_size_MHz": 10.6, "highest_NQR_line_MHz": 5.3}, "Sr": {"Vzz_1e21_V_per_m2": -2.71, "asymmetry": 0.0, "isotope": "87Sr", "quadrupole_coupling_size_MHz": 20.0, "highest_NQR_line_MHz": 3.33}, "Pt": {"Vzz_1e21_V_per_m2": null}, "O1": {"Vzz_1e21_V_per_m2": 14.0, "asymmetry": 0.02, "Vzz_axis": "towards a neighbouring Pt", "isotope": "17O", "quadrupole_coupling_size_MHz": 8.69, "highest_NQR_line_MHz": 2.61}, "O2": {"Vzz_1e21_V_per_m2": 14.0, "asymmetry": 0.01, "Vzz_axis": "towards a neighbouring Pt", "isotope": "17O", "quadrupole_coupling_size_MHz": 8.69, "highest_NQR_line_MHz": 2.61}}}, "ground_state": {"method": "r²SCAN", "program": "dft", "energy_above_hull_meV_per_atom": 36, "magnetic_order": "ferromagnetic"}, "notes_on_the_results": {"notes": ["In 10²¹ V/m², Vzz comes out as −3.69 (asymmetry 0.00) at Pt. That isn't given as a value, since it's what is left of large parts that cancel, on which our codes have disagreed.", "By Löwdin's projections, O1's p orbital along the axis of Vzz holds 1.47 electrons, and the two across it 1.75 each on average; O2's p orbital along the axis of Vzz holds 1.40 electrons, and the two across it 1.74 each on average. These counts move charge from anions to cations, so they compare only between sites with like neighbours, and to about 0.03 electron. In our tests such counts followed large changes of a gradient, but not always those of about 10%.", "At Ba1, Ba2 and Sr, a coarser mesh of k-points may change the gradient by up to a quarter, or by 0.04 × 10²¹ V/m² where it is small.", "The remaining notes are on the crystal's structure and ground state.", "The Pt ions lie on a symmetry axis and, by a rough count from the net moment, may have their d level partly filled. Uniform strains that split it led to no clearly lower state, but no run started from a Jahn–Teller distortion that alternates from ion to ion. So r²SCAN could have missed a gap that needs such a distortion, or an order of the orbitals or charges.", "The ground state's Fermi level lies about 0.3 eV below a gap of about 1.4 eV, with 2 holes between them for every 15 atoms.", "The moments vanish in a run with spin–orbit coupling, so the magnetic order that is given may exist only without it."]}, "run_times": {"this_property": ["r²SCAN single point with electric field gradients, 2 runs (15 atoms, spin-polarised): 20 s (525 k-points) and 51 s (972 k-points) on 16 vCPUs (AMD EPYC).", "r²SCAN single point (15 atoms, 576 k-points, spin-polarised): 40 s on 16 vCPUs (AMD EPYC).", "Together these used 30 vCPU-minutes."]}}